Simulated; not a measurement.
{"formula": "SbNS2Cl6", "space_group": "Immm", "property": "band gap", "method": {"name": "HSE06, without phonons or spin–orbit coupling, but for the values that name the coupling", "program": "dft", "known_error": ""}, "notes": ["HSE06's band edges were sought on its k-mesh, at points where the ground state's bands lie at or near their edges, and where its own levels pointed to a narrower gap. So a place that symmetry doesn't fix is usually taken from those bands, and is only rough.", "The change that spin–orbit coupling makes to the gap is from HSE06 made self-consistent with it.", "Coordinates of k are in the reciprocal axes of the conventional cell."], "structure": {"cell": {"a": 6.994, "b": 7.884, "c": 9.14}, "sites": [["Sb", "2a", 0, 0, 0], ["N", "2c", 0.5, 0.5, 0], ["S", "4h", 0, 0.1894, 0.5], ["Cl", "4g", 0, 0.3014, 0], ["Cl", "8m", 0.2452, 0, 0.1834]], "relaxed_in": "r²SCAN+rVV10", "starting_structure": "a measured one from the Crystallography Open Database"}, "values": {"band_gap_eV": 2.59, "gap_type": "indirect, but nearly direct", "valence_top_at": "near k = (0, 0.52, 0.1)", "conduction_bottom_at": "Γ", "least_direct_gap_eV": 2.62, "least_direct_gap_at": "Γ", "band_gap_with_spin_orbit_eV": 2.6, "least_direct_gap_with_spin_orbit_eV": 2.62}, "ground_state": {"method": "r²SCAN+rVV10", "program": "dft", "energy_above_hull_meV_per_atom": 72, "band_gap_eV": 1.81, "band_gap_with_spin_orbit_eV": 1.81, "magnetic_order": "none"}, "run_times": {"this_property": ["HSE06 single point with band energies, 2 runs (10 atoms): 9 s (16 k-points, bands at 1 k-point) and 13 s (45 k-points, bands at 6 k-points) on 16 vCPUs (AMD EPYC).", "HSE06+SOC single point with band energies (10 atoms, 16 k-points, bands at 1 k-point): 31 s on 16 vCPUs (AMD EPYC).", "Together these used 14 vCPU-minutes."]}}